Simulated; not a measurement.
{"formula": "Cs2NaInH6", "space_group": "Fm-3m", "property": "refractive index and optical absorption", "method": {"name": "r²SCAN by independent particles, moved to HSE06's gap, without excitons, local fields, phonons or spin–orbit coupling", "program": "dft", "known_error": "In our tests on 54 crystals with direct gaps over 1.2 eV, it missed the refractive index measured below the gap by 3% on average, while Abbe numbers were about a quarter too high, and absorption near the edge was often only half the measured."}, "notes": ["The onsets share the error of HSE06's gap. In our tests on 150 semiconductors to which it gave 1 to 4 eV, HSE06 missed the measured gap by 0.3 eV on average, and was up to about 1 eV too narrow in ionic ones.", "The remaining notes are on the crystal's structure and ground state.", "The gap in r²SCAN is typically 20 to 30% too narrow, by our tests."], "caution": "Some of these results are doubtful; see the notes after them.", "values": {"refractive_index_at_long_wavelengths": 1.9, "electronic_permittivity": 3.61, "refractive_index_at_589_nm": 1.97, "abbe_number": null, "onset_of_direct_absorption_at_1_per_μm_eV": 4.06, "onset_above_band_gap_eV": 1.85, "onset_of_direct_absorption_at_10_per_μm_eV": 4.77, "direct_absorption_at_589_nm_per_μm": 0, "efficiency_of_an_ideal_solar_cell_0.5_μm_thick_by_direct_absorption_percent": 0.6}, "structure": {"cell": {"a": 8.855}, "sites": [["Cs", "8c", 0.25, 0.25, 0.25], ["Na", "4a", 0, 0, 0], ["In", "4b", 0.5, 0.5, 0.5], ["H", "24e", 0.277, 0, 0]], "relaxed_in": "r²SCAN", "starting_structure": "a calculated one from the Materials Project"}, "ground_state": {"method": "r²SCAN", "program": "dft", "energy_above_hull_meV_per_atom": 3, "magnetic_order": "none"}, "notes_on_the_results": {"notes": ["Every transition is moved up by 0.47 eV, which makes the least direct gap 2.63 eV, as in HSE06. The band gap in HSE06 is 2.21 eV, and without phonons nothing is absorbed between the two.", "The transition across r²SCAN's least direct gap, at Γ, is forbidden or nearly so: its Kane energy 2|p|²/m is under 0.01 eV. The first transition at that point whose mean Kane energy is 1 eV or more lies 2.32 eV higher.", "Direct absorption that is under 1 per μm, but can still matter in a thick piece, begins at the least direct gap of 2.63 eV.", "Up to 10 eV, the mean ε₂, smoothed by 0.1 eV, has peaks of 7.8 at 5.5 eV and 3.3 at 9.0 eV.", "The index rises by 0.0522 from 656 to 486 nm, for an Abbe number of 18.5, which doesn't count, since the crystal absorbs at or near those wavelengths.", "Sunlight (AM1.5G) offers 10.4 mA/cm² above the band gap of 2.21 eV, of which a film 500 nm thick on a mirror, with no reflection at its front, absorbs 0.4 by direct transitions. With only the radiative loss of a perfect absorber with that gap, a film's efficiency would be 0.6%. With so indirect a gap a real film also absorbs with a phonon's help, as silicon does, and could be far more efficient."]}, "run_times": {"this_property": ["HSE06 single point (10 atoms, 4×4×4 k-mesh): 8 s on 16 vCPUs (Intel Xeon).", "r²SCAN single point with independent-particle optics (10 atoms, 5×5×5 k-mesh, 59 bands, k·p interpolation between the k-points): 13 s on 4 vCPUs (Intel Xeon).", "r²SCAN single point with independent-particle optics (10 atoms, 5×5×5 k-mesh, 1 k-point for the optics, 16 empty bands): 5 s on 4 vCPUs (Intel Xeon).", "Together these used 3.3 vCPU-minutes."]}}